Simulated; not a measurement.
{"fragment": "CH3CH", "formula": "C2H4", "face": "Rh(211)", "about": "Part of a network of reactions for the thermal atomic layer deposition of Rh on itself. The slab was cut from the crystal at rev-vdW-DF2's lattice (a = 3.811 Å), and is 8.4 Å thick, with its lowest 50% of atoms held. It has (111) terraces three atoms wide, between (100) steps. In rev-vdW-DF2's tests of this slab with Cl, CO and an adatom, a finer k-mesh than the energies' moved an energy of adsorption by up to 0.02 eV (1.3%), a wider cell (where the site was the same) by 0.006 eV (0.4%), and more held layers by 0.03 eV (1.7%), where the percentages are of those energies' mean size. The clean slab has no moment in rev-vdW-DF2, but r²SCAN+rVV10 has a magnetic state that is 2 meV an atom lower, which isn't used.", "method": "Plane-wave PAW DFT. rev-vdW-DF2 made the structures and vibrations, from starts that learned potentials proposed, and r²SCAN+rVV10, optB88-vdW and RPBE are single points on those structures. optB88-vdW is close kin to rev-vdW-DF2, so their agreement shows little, and RPBE has no dispersion, so it binds large fragments too weakly. A star marks what is adsorbed. Each fragment is alone in its cell on a clean face, where a film that grows is crowded and rough. Energies are electronic, with no zero-point energy unless they say so. The slab is Rh72, with its lowest 36 atoms held, in a cell of 1.07 nm² by 25 Å, with a dipole correction. Its k-mesh is 2×2 shifted for structures and 3×3 for energies, which are extrapolated from a Gaussian smearing of 0.2 eV. Each energy had a search for lower electronic states. rev-vdW-DF2's also tested for a magnet, and the other methods have spin only where it found one. Free molecules and solids were relaxed in rev-vdW-DF2 too, in cells and meshes of their own, and each method has one cutoff for them and the slab. Atoms count as bonded within 1.22 times the sum of their covalent radii plus 0.1 Å, and hollows of different stacking aren't told apart. Wavenumbers are with the slab held still, so by the reduced mass the stretch of a bond to one of its atoms is too low, by up to about half where that atom is much the lighter.", "search": "The learned potential PET-MAD relaxed 40 starts, which were made by docking it at random sites. It then tried 16 changes to the lowest. Another learned potential relaxed 96 more starts. DFT relaxed 5 of the proposed structures.", "known_errors": ["Against 9 binding energies of H, O and small molecules on Ru, Rh and Ir, derived from measurements, the mean absolute error was 0.33 eV (29% of the mean size) in rev-vdW-DF2, 0.49 (43%) in r²SCAN+rVV10, 0.33 (29%) in optB88-vdW and 0.29 (25%) in RPBE. In rev-vdW-DF2, all of them were too strong. RPBE's error is mostly that of NH₃ and two alkanes, which it binds too weakly or not at all. In rev-vdW-DF2, 7 differences between them of over 0.2 eV (0.61 on average) were 25% off, and 100% had the right sign. So rev-vdW-DF2 missed our pass mark (0.2 eV and 25%, with differences under 50% off and 85% right in sign). Trends between faces are barely tested. No measured case had a halogen, a precursor or a large ligand, or was on Mo or a compound.", "A random 75 early fragments were searched again, about three times as hard and from another seed. In rev-vdW-DF2 that found a state over 0.1 eV lower (3% of a mean formation energy) in 6 of them, by at most 0.8 eV. The larger ones among them had had about 50 to 65 starts on PET-MAD, where later ones have 112."], "first_starts_that_became_something_else_on_PET-MAD": {"C2H2* + 2 H*": 1, "CH3C* + H*": 1}, "formation_energy_eV": {"reaction": "2 CH4(g) → CH3CH* + 2 H2(g)", "rev-vdW-DF2": 0.95, "r²SCAN+rVV10": 1.01, "optB88-vdW": 0.94, "RPBE": 1.63, "range": "0.69 eV, 61% of their mean size (0.07 eV without RPBE)", "signs": "agree"}, "in_rev-vdW-DF2": {"bonded": "C to 2 Rh", "bonds_to_the_slab_Å": {"C1–Rh(s)": [2.02, 2.02]}, "own_bonds_Å": {"C1–H2": 1.11, "C1–C3": 1.5, "C3–H4": 1.1, "C3–H5": 1.1, "C3–H6": 1.1}, "bader_charge_e": -0.14, "bader_charges_e": {"C1": -0.24, "H2": 0.04, "C3": 0.02, "H4": 0.02, "H5": 0.02, "H6": 0.02}, "work_function_eV": {"clean": 5.15, "with_it": 4.86}, "d_band_centre_of_the_bonded_atoms_when_clean_eV": -1.59, "largest_move_of_a_slab_atom_Å": 0.09, "wavenumbers_cm-1": "64 121 154 237 344 465 644 882 930 1023 1181 1327 1398 1399 2878 2892 2946 2968", "poses_and_their_eV_above_it_on_the_structures_mesh": [["C to 2 Rh", 0.0], ["C to 3 Rh; H to 1 Rh", 0.19], ["C to 2 Rh", 0.22]], "structure_Å": "C1 0.00 0.00 1.57; H2 -0.55 -0.68 2.26; C3 0.84 1.03 2.27; H4 1.37 1.69 1.57; H5 0.21 1.66 2.93; H6 1.59 0.54 2.91; Rh(s) -1.27 0.53 0.08; Rh(s) 0.77 -1.14 0.08"}, "run_times": ["a search for a fragment's poses with the learned potential PET-MAD (78 atoms): 137 s on 16 vCPUs (AMD EPYC).", "relaxations with a learned potential, and not DFT (78 atoms): 15 s on one shared H100.", "rev-vdW-DF2 relaxation of a slab, 6 runs (72 to 78 atoms): 34 to 340 s each on 16 vCPUs (AMD EPYC, Intel Xeon).", "rev-vdW-DF2 single point on a slab, with a search for lower electronic states, 3 runs (72 to 78 atoms): 25 to 363 s each on 16 vCPUs (AMD EPYC).", "r²SCAN+rVV10 single point on a slab, with a search for lower electronic states, 2 runs (72 to 78 atoms): 122 to 189 s each on 16 vCPUs (AMD EPYC).", "optB88-vdW single point on a slab, with a search for lower electronic states, 2 runs (72 to 78 atoms): 38 to 65 s each on 16 vCPUs (AMD EPYC).", "RPBE single point on a slab, with a search for lower electronic states, 2 runs (72 to 78 atoms): 29 to 48 s each on 16 vCPUs (AMD EPYC).", "rev-vdW-DF2 force constants of an adsorbate by finite differences in the DFT code (78 atoms): 689 s on 16 vCPUs (AMD EPYC)."]}